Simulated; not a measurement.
{"formula": "CaTi3Bi4", "space_group": "Fmmm", "property": "optical response and colour of a metal", "method": {"name": "r²SCAN", "program": "dft", "known_error": "In our tests on 21 metals, its reflectance near 633 nm missed the measured one by 4 percentage points in the median, but by 19 to 28 in copper, TiN and AuAl₂, and in an earlier test by 38 in VN."}, "notes": ["The spectrum is that of independent particles, without local fields or spin–orbit coupling. The free electrons' damping isn't calculated, but taken as 0.1 eV. The transitions between bands are smeared by 0.1 eV, and their lifetimes, which would smooth peaks and dips, are left out.", "A reflectance is a flat surface's at normal incidence, and the colour is that of its mirror reflection in daylight. They and ε are means over polarisations. The film is free-standing and has that mean ε, and the sunlight is AM1.5G. The sphere is far smaller than the wavelength, and a value for a range is a mean over photon energy. The dip is the lowest clear local minimum from 390 to 750 nm, and its place is only rough.", "The lowest plasmon is taken as the first energy at which ε₁ rises through zero with an ε₂ under 2, or under 5 if that zero is sharp. The strongest peak of energy loss can lie far higher. Over 8 eV ε₁ often grazes zero, so the plasmon can be many eV wide, and another zero could have counted. Its energy hasn't been tested against measurement."], "structure": {"cell": {"a": 5.941, "b": 10.398, "c": 25.268}, "sites": [["Ca", "8i", 0, 0, 0.1951], ["Ti", "8i", 0, 0, 0.4097], ["Ti", "16j", 0.25, 0.25, 0.0935], ["Bi", "8h", 0, 0.3302, 0], ["Bi", "8i", 0, 0, 0.0681], ["Bi", "16m", 0, 0.1601, 0.3155]], "relaxed_in": "r²SCAN", "starting_structure": "a calculated one from the Open Quantum Materials Database"}, "values": {"unscreened_plasma_energy_of_free_electrons_eV": 2.4, "least_unscreened_plasma_energy_over_polarisations_eV": 0.57, "polarisation_of_plasmon_and_onset": "along a", "lowest_plasmon_eV": 15.87, "interband_onset_eV": null, "reflectance_percent": {"450 nm": 45, "550 nm": 48, "633 nm": 55, "650 nm": 56}, "permittivity_at_633_nm": {"ε1": 0.43, "ε2": 21}, "dip_in_reflectance": {"wavelength_nm": 420, "reflectance_percent": 44}, "interband_ε2": {"0.5 eV": 14, "0.75 eV": 18, "1 eV": 31, "1.25 eV": 37, "1.5 eV": 30, "2 eV": 20, "3 eV": 14, "5 eV": 10}, "colour_CIELAB": {"L*": 76, "a*": 3, "b*": 4, "C*": 5}, "sunlight_absorbed_by_an_opaque_piece_percent": 47, "daylight_through_a_10_nm_film_percent": 26, "width_of_hyperbolic_range_eV": 0.03, "absorption_of_a_small_sphere_in_water_um2_per_um3": {"400 to 700 nm": 14, "700 to 1350 nm": 3.6}, "mean_interband_ε2_from_800_to_2500_nm": 27}, "ground_state": {"method": "r²SCAN", "program": "dft", "energy_above_hull_meV_per_atom": 0, "magnetic_order": "none"}, "notes_on_the_results": {"notes": ["The free electrons' plasma energy is 2.40 eV (2.9 along a, 2.9 along b and 0.6 along c). The plasmon is given for light polarised along a, where the crystal conducts best. That polarisation's ε₁ first rises through zero at 0.51 eV, but with an ε₂ of 18 that is too damped to count as a plasmon. The lowest zero that is sharp, or has little loss, is the plasmon at 15.87 eV.", "Up to 8 eV, the mean ε₂ of the transitions between bands has a local peak of 38 at 1.2 eV. For light polarised along a, the ε₂ of the transitions between bands is already over 1 at 0.3 eV, the lowest energy that is looked at, so no onset is given. A clear window, in which it stays under 1 just above the plasmon, is looked for only where the plasmon lies under 5 eV.", "At 633 nm, by axis, ε is −3.3 + 17i along a, −2.2 + 22i along b and 6.8 + 23i along c. Depending on the polarisation, it reflects 56% along a, 57% along b and 52% along c, a contrast of 5 points.", "The absorption of a small sphere of it in water has no strong, clear peak between 0.5 and 5 eV, but rises to 53 μm² per μm³ by 5 eV. The sphere's plasmon needs ε₁ near −3.5 and a small ε₂.", "From 1.53 eV to 2.21 eV, ε₁ is negative for one polarisation and positive for another, and that is the widest of several such stretches. But to count as hyperbolic it has to be larger in size than ε₂ in both, and no such range is 0.05 eV wide. Within that stretch it comes nearest at 1.88 eV, where ε is −4.3 + 20i along a, −0.83 + 24i along b and 7.1 + 24i along c."]}, "run_times": {"this_property": ["r²SCAN single point with independent-particle optics (16 atoms, 243 k-points, 148 empty bands): 12 min on 16 vCPUs (AMD EPYC)."]}}